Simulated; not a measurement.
{"material": "amorphous SiO₂/largely crystalline HfO₂ with an oxide layer of 75% Cs and 25% Pb", "family": "dipole layers between amorphous silica and largely crystalline hafnia", "design": {"dopant": "Cs", "codopant": "Pb", "share": 25}, "added_cations_1e14_per_cm2": {"Cs": 5.44, "Pb": 1.81}, "method": "Learned potentials made this structure. NEP89 quenched the two films, and PET-MAD relaxed them, and then, with every mass set to 25 u, melted the middle of the stack at 5000 K, held it at 3200 K for 4.5 ps, cooled it to 1400 K in 9 ps and then to 100 K, and relaxed it. r²SCAN at 500 eV (PAW, Γ point, dipole correction) then relaxed it for up to 12 steps, towards 0.12 eV/Å. Atoms tagged 0 stayed where the potentials put them, and those tagged 2 moved as one body. The undoped stacks' and crystalline oxides' values were calculated beforehand in the DFT code, with the same PAW files. A threshold shift is the vacuum step of a blank, which is the same stack with a layer of HfO₂, less this stack's.", "check_against_measurements": "This method missed its check: for six elements, differences between mean shifts were 0.32 V off, where 0.25 was allowed and predicting no change gives 0.44. That supports a large change's direction, and not its size. The other quantities are unchecked. No measured shift was compared for Cs. No measured shift was compared for Pb.", "limits": "There is no silicon channel, gate metal or fixed charge, and the layer was put at the interface by hand. The potentials have no explicit long-range electrostatics. PET-MAD's energies favour large dipoles more than r²SCAN's do, so it probably exaggerates differences between layers. The slab's free faces can set its gap. The melt's height is fixed by an assumed volume for each oxide, which the added thickness mostly repeats.", "note": "This is one small glass. Its step scatters from glass to glass by 0.6 to 1.2 V, depending on the layer, so only the mean of many is a prediction. A state's shares are as the DFT code divides it among the atoms, and another division would give other shares.", "zero_of_the_shifts": "The blank only adds HfO₂ to HfO₂, which should shift nothing, yet its vacuum step lies 0.26 ± 0.05 V from that of the stack with no layer, for an unknown cause. So the zero of these shifts is unsure by about that much, and those from the blank were mostly more negative than the measured ones.", "threshold_shift_of_all_cells_V": {"mean": -2.036, "standard_error": 0.105, "cells": 127, "mean_from_the_stack_with_no_layer": -1.767}, "r2SCAN": {"vacuum_step_hafnia_less_silica_eV": 0.001, "slab_gap_eV": 3.214, "highest_filled_state_shares": {"Si": 0.06, "O": 0.93, "Hf": 0.0, "Cs": 0.01, "Pb": 0.0}, "lowest_empty_state_shares": {"Si": 0.0, "O": 0.42, "Hf": 0.29, "Cs": 0.01, "Pb": 0.28}, "threshold_shift_V": -0.622, "largest_force_left_eV_per_angstrom": 0.089, "dopants": {"Cs": {"effective_coordination_number": 6.66, "oxygen_bond_angstrom": 3.073, "share_of_its_oxygens_on_Si": 0.7, "share_of_its_oxygens_on_Hf": 0.36}, "Pb": {"effective_coordination_number": 3.75, "oxygen_bond_angstrom": 2.381, "share_of_its_oxygens_on_Si": 0.0, "share_of_its_oxygens_on_Hf": 1.0}}, "Si_O_Si_bridges": 46, "oxygens_on_one_Si": 5, "O_O_bonds": 0}, "structure_from_the_learned_potentials": {"cell_angstrom": [10.5, 10.5, 31.0], "elements": "Si O O Si Si O O O O Si O O O Si O Si O Si O O O O Si O Si Si Si Si O O Si O O O Si Si Si Si O O O O Si O O O Si O O O O O O O O Si O O O O O O O O O Si O Si O Si O Si O O O Hf O O Hf O Hf Hf Hf O O Hf Hf O Hf O O O Hf O Hf O O O O O Hf Hf O O Hf O Hf O O O O O O Hf Hf O O Hf O O O O O Hf O Hf O O O Hf O Hf O O O Hf Hf O O Hf O O O O O O Cs Cs Cs O Pb Cs O Pb O Cs Cs", "tags": "0111101011101010110111000111001100110100100001010011111111011110001000012122112121212112222112111121222122111121111221221211222222122112121121211111111111111", "positions_angstrom": [[6.169, 8.598, 8.81], [0.511, 0.201, 11.723], [10.243, 3.158, 10.168], [9.524, 10.154, 11.316], [7.717, 4.322, 14.427], [3.147, 6.063, 7.051], [3.422, 6.166, 11.078], [7.966, 6.501, 6.307], [5.306, 8.034, 10.102], [7.393, 6.702, 12.503], [7.422, 5.159, 15.768], [3.481, 0.656, 8.47], [6.364, 3.536, 13.977], [1.668, 5.991, 7.741], [8.568, 9.996, 12.514], [1.436, 3.488, 6.441], [2.876, 1.034, 12.145], [1.537, 0.502, 12.894], [7.749, 8.847, 9.001], [2.261, 6.632, 13.653], [5.008, 1.177, 10.491], [1.553, 7.879, 11.539], [9.06, 3.06, 6.787], [9.16, 4.525, 7.432], [2.323, 1.757, 8.658], [0.482, 3.891, 11.484], [4.748, 3.176, 13.829], [1.812, 6.472, 10.777], [2.502, 4.258, 5.428], [5.231, 5.897, 5.65], [8.758, 7.81, 9.798], [10.177, 3.289, 12.735], [0.892, 1.212, 9.18], [1.892, 6.64, 9.22], [4.682, 7.187, 11.348], [0.16, 3.046, 14.423], [6.396, 6.218, 6.794], [2.448, 8.102, 12.862], [6.425, 4.864, 7.732], [9.197, 1.808, 7.82], [8.064, 5.291, 13.132], [5.918, 7.503, 7.65], [6.14, 3.351, 7.155], [2.119, 2.193, 7.106], [5.834, 2.175, 8.224], [4.595, 3.009, 12.18], [3.899, 4.96, 6.078], [4.031, 8.239, 12.461], [10.445, 3.09, 5.847], [4.702, 3.563, 6.406], [3.797, 4.538, 14.108], [0.525, 2.795, 16.104], [0.53, 5.498, 11.074], [2.926, 2.646, 9.935], [5.844, 6.289, 12.021], [3.774, 2.007, 11.225], [4.375, 1.958, 14.718], [8.946, 0.796, 10.216], [7.493, 2.953, 6.272], [2.047, 4.018, 12.172], [8.106, 6.954, 11.029], [9.857, 8.818, 10.378], [1.944, 9.484, 13.601], [9.209, 6.753, 8.638], [0.376, 6.528, 6.82], [5.028, 0.92, 8.889], [0.949, 1.528, 14.016], [9.854, 1.72, 9.303], [5.696, 10.062, 8.389], [9.309, 6.097, 7.19], [1.32, 4.409, 7.801], [2.319, 4.921, 13.554], [7.347, 10.183, 23.754], [9.307, 5.095, 17.761], [2.094, 2.448, 25.519], [5.598, 3.819, 24.044], [9.078, 1.237, 17.223], [6.238, 10.235, 17.811], [3.849, 6.403, 25.147], [6.674, 7.165, 17.795], [2.097, 3.818, 24.046], [3.691, 10.452, 21.477], [9.097, 9.069, 24.047], [6.976, 1.34, 20.474], [5.6, 5.258, 25.57], [7.515, 10.087, 21.379], [0.124, 9.921, 20.947], [7.346, 7.657, 23.563], [0.349, 6.404, 25.147], [0.344, 7.656, 23.562], [9.097, 7.699, 25.52], [3.953, 9.604, 19.704], [7.16, 5.269, 17.796], [5.599, 0.008, 25.57], [9.755, 3.1, 17.55], [2.14, 8.94, 21.629], [7.279, 5.171, 19.916], [0.135, 3.153, 19.394], [2.094, 7.698, 25.522], [5.212, 4.823, 17.528], [2.096, 9.068, 24.048], [7.349, 6.404, 25.146], [3.842, 7.656, 23.563], [1.591, 0.906, 21.178], [0.347, 1.155, 25.144], [0.347, 10.182, 23.756], [0.315, 2.491, 21.394], [1.854, 6.308, 19.023], [6.792, 8.555, 20.253], [9.104, 3.733, 21.78], [0.343, 2.406, 23.56], [5.716, 3.86, 21.824], [3.49, 4.074, 19.572], [3.822, 5.731, 18.584], [5.568, 8.564, 18.673], [9.097, 0.007, 25.57], [3.841, 2.406, 23.561], [7.423, 3.337, 20.779], [0.349, 4.933, 23.757], [2.098, 0.007, 25.571], [4.196, 1.634, 20.675], [5.595, 2.449, 25.516], [1.938, 3.709, 21.932], [2.508, 8.15, 19.648], [2.1, 5.256, 25.572], [3.848, 1.155, 25.145], [9.094, 2.449, 25.516], [3.848, 4.932, 23.757], [5.595, 7.699, 25.518], [9.098, 3.82, 24.044], [5.537, 9.795, 22.027], [7.348, 1.156, 25.143], [3.847, 10.182, 23.757], [0.879, 9.119, 19.25], [9.477, 1.03, 21.523], [5.597, 9.07, 24.046], [3.813, 3.372, 21.318], [7.343, 2.408, 23.56], [4.454, 6.862, 20.062], [7.726, 0.823, 18.554], [9.098, 5.258, 25.57], [9.134, 8.968, 21.955], [7.348, 4.935, 23.754], [8.837, 10.113, 19.618], [7.717, 2.98, 18.64], [1.064, 4.491, 14.469], [7.239, 3.503, 10.833], [4.029, 1.982, 17.504], [5.066, 7.049, 15.16], [7.367, 7.744, 13.656], [6.265, 6.607, 21.495], [9.812, 7.078, 15.06], [8.992, 3.351, 14.859], [10.314, 5.558, 19.768], [3.727, 7.802, 17.861], [6.739, 0.084, 14.347], [1.014, 10.324, 16.503]]}, "structure_after_r2SCAN": {"cell_angstrom": [10.5, 10.5, 31.0], "elements": "Si O O Si Si O O O O Si O O O Si O Si O Si O O O O Si O Si Si Si Si O O Si O O O Si Si Si Si O O O O Si O O O Si O O O O O O O O Si O O O O O O O O O Si O Si O Si O Si O O O Hf O O Hf O Hf Hf Hf O O Hf Hf O Hf O O O Hf O Hf O O O O O Hf Hf O O Hf O Hf O O O O O O Hf Hf O O Hf O O O O O Hf O Hf O O O Hf O Hf O O O Hf Hf O O Hf O O O O O O Cs Cs Cs O Pb Cs O Pb O Cs Cs", "tags": "0111101011101010110111000111001100110100100001010011111111011110001000012122112121212112222112111121222122111121111221221211222222122112121121211111111111111", "positions_angstrom": [[6.169, 8.598, 8.81], [0.507, 0.21, 11.704], [10.226, 3.147, 10.186], [9.522, 10.156, 11.308], [7.615, 4.307, 14.346], [3.147, 6.063, 7.051], [3.42, 6.158, 11.065], [7.966, 6.501, 6.307], [5.295, 8.041, 10.092], [7.407, 6.719, 12.496], [7.109, 5.101, 15.636], [3.481, 0.656, 8.47], [6.375, 3.408, 13.804], [1.668, 5.991, 7.741], [8.574, 10.011, 12.513], [1.436, 3.488, 6.441], [2.865, 1.032, 12.093], [1.54, 0.506, 12.871], [7.749, 8.847, 9.001], [2.212, 6.611, 13.626], [5.005, 1.164, 10.487], [1.526, 7.866, 11.518], [9.06, 3.06, 6.787], [9.16, 4.525, 7.432], [2.323, 1.757, 8.658], [0.442, 3.905, 11.497], [4.732, 3.185, 13.733], [1.803, 6.456, 10.775], [2.502, 4.258, 5.428], [5.231, 5.897, 5.65], [8.757, 7.816, 9.795], [10.146, 3.329, 12.767], [0.892, 1.212, 9.18], [1.892, 6.64, 9.22], [4.664, 7.201, 11.337], [0.138, 3.032, 14.431], [6.396, 6.218, 6.794], [2.402, 8.095, 12.846], [6.425, 4.864, 7.732], [9.197, 1.808, 7.82], [8.023, 5.274, 13.077], [5.918, 7.503, 7.65], [6.14, 3.351, 7.155], [2.119, 2.193, 7.106], [5.834, 2.175, 8.224], [4.554, 3.066, 12.085], [3.899, 4.96, 6.078], [3.981, 8.253, 12.421], [10.445, 3.09, 5.847], [4.702, 3.563, 6.406], [3.838, 4.579, 14.018], [0.334, 2.671, 16.096], [0.502, 5.497, 11.051], [2.936, 2.669, 9.901], [5.838, 6.344, 12.033], [3.764, 2.007, 11.187], [4.287, 1.968, 14.588], [8.946, 0.783, 10.198], [7.493, 2.953, 6.272], [2.004, 4.029, 12.17], [8.099, 6.95, 11.009], [9.856, 8.821, 10.371], [1.931, 9.49, 13.572], [9.209, 6.753, 8.638], [0.376, 6.528, 6.82], [5.028, 0.92, 8.889], [0.952, 1.543, 13.979], [9.854, 1.72, 9.303], [5.696, 10.062, 8.389], [9.309, 6.097, 7.19], [1.32, 4.409, 7.801], [2.32, 4.906, 13.551], [6.784, 10.08, 23.489], [8.879, 5.013, 17.626], [1.53, 2.344, 25.255], [5.034, 3.716, 23.779], [8.523, 1.235, 16.902], [5.744, 10.118, 17.559], [3.286, 6.299, 24.882], [6.232, 7.057, 17.649], [1.534, 3.714, 23.782], [3.128, 10.331, 21.206], [8.533, 8.966, 23.782], [6.41, 1.244, 20.179], [5.037, 5.154, 25.306], [6.956, 10.017, 21.125], [-0.458, 9.795, 20.648], [6.782, 7.554, 23.298], [-0.214, 6.301, 24.882], [-0.219, 7.553, 23.298], [8.534, 7.595, 25.255], [3.428, 9.479, 19.441], [6.697, 5.155, 17.659], [5.036, -0.096, 25.305], [9.318, 3.031, 17.32], [1.591, 8.809, 21.341], [6.79, 5.09, 19.752], [-0.368, 3.006, 19.172], [1.531, 7.594, 25.257], [4.779, 4.713, 17.296], [1.533, 8.965, 23.783], [6.786, 6.3, 24.881], [3.279, 7.553, 23.299], [1.006, 0.76, 20.909], [-0.216, 1.051, 24.88], [-0.216, 10.078, 23.492], [-0.234, 2.352, 21.157], [1.343, 6.188, 18.748], [6.252, 8.469, 20.034], [8.566, 3.612, 21.536], [-0.22, 2.302, 23.296], [5.158, 3.738, 21.565], [2.992, 4.001, 19.303], [3.321, 5.633, 18.268], [5.059, 8.462, 18.443], [8.534, -0.096, 25.305], [3.277, 2.302, 23.296], [6.881, 3.228, 20.555], [-0.214, 4.83, 23.492], [1.535, -0.097, 25.306], [3.582, 1.524, 20.405], [5.031, 2.345, 25.251], [1.378, 3.593, 21.661], [1.98, 8.025, 19.376], [1.537, 5.152, 25.307], [3.284, 1.051, 24.88], [8.531, 2.345, 25.251], [3.284, 4.829, 23.492], [5.032, 7.595, 25.254], [8.534, 3.716, 23.78], [4.979, 9.728, 21.772], [6.785, 1.052, 24.878], [3.283, 10.078, 23.492], [0.333, 8.961, 18.959], [8.892, 0.91, 21.265], [5.033, 8.966, 23.781], [3.254, 3.271, 21.043], [6.779, 2.305, 23.295], [3.947, 6.747, 19.761], [7.194, 0.772, 18.275], [8.535, 5.154, 25.305], [8.567, 8.867, 21.68], [6.785, 4.831, 23.49], [8.315, 10.046, 19.306], [7.229, 2.934, 18.422], [1.148, 4.404, 14.548], [7.191, 3.585, 10.766], [3.369, 1.853, 17.222], [5.001, 7.175, 15.037], [7.442, 7.742, 13.663], [5.701, 6.508, 21.266], [9.714, 6.819, 15.308], [8.948, 3.463, 14.867], [9.842, 5.439, 19.637], [3.23, 7.683, 17.568], [6.632, 0.089, 14.252], [0.337, 10.173, 16.267]]}, "run_times": ["melt and quench of 2 cells with the learned potential PET-MAD, 64 runs (157 atoms): 2,016 to 4,639 s each on 4 vCPUs (AMD EPYC, Intel Xeon).", "r²SCAN relaxation, 127 runs (157 atoms): 111 to 1,214 s each on 16 vCPUs (AMD EPYC, Intel Xeon).", "HSE06 single point, 4 runs (157 atoms): 427 to 659 s each on 16 vCPUs (AMD EPYC)."]}